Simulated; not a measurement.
{"formula": "Ba2YBi2", "space_group": "Ibam", "property": "Bader charges", "method": {"name": "r²SCAN+rVV10, with Bader's analysis of the density", "program": "our DFT code", "known_error": "In our tests on over 100 crystals, our DFT code's and VASP's mean charges of an element differed by 0.01 e in the median, and by about 0.3 e at most, in perchlorates, where our DFT code's match a calculation with all the electrons."}, "notes": ["A Bader charge is not an oxidation state: in a salt it's usually smaller, and in an alloy it also counts how the atoms share the space.", "Our own script averages the atoms' charges, and gives any maximum of the density on a bond between two like atoms of a non-metal or metalloid to those atoms.", "Electrons between the atoms, as in an electride, count as an atom's unless the density has a maximum there.", "The values leave out spin–orbit coupling.", "The remaining notes are on the crystal's structure and ground state.", "r²SCAN+rVV10 can give a metal moments that are too large, or that the real one lacks, and can choose the wrong order."], "caution": "The crystal's structure or ground state is in some doubt; see the notes after the results.", "structure": {"cell": {"a": 8.323, "b": 14.3, "c": 7.157}, "sites": [["Ba", "8j", 0.1609, 0.3543, 0], ["Y", "4a", 0, 0, 0.25], ["Bi", "8j", 0.2378, 0.1124, 0]], "relaxed_in": "r²SCAN+rVV10", "starting_structure": "a calculated one from the Alexandria database"}, "values": {"mean_charges_e": {"Ba": 1.24, "Y": 1.32, "Bi": -1.9}, "mean_basin_volumes_Å3": {"Ba": 33.9, "Y": 21.6, "Bi": 61.8}}, "ground_state": {"method": "r²SCAN+rVV10", "program": "our DFT code", "energy_above_hull_meV_per_atom": 107, "magnetic_order": "antiferromagnetic", "kind_of_order_is_decided_in_this_method": false}, "notes_on_the_results": {"notes": ["The remaining notes are on the crystal's structure and ground state.", "The magnetic order is undecided, since the lowest states are too close to rank with confidence."]}, "run_times": {"this_property": ["Our DFT code, r²SCAN+rVV10 single point with Bader charges (20 atoms, 120 k-points, spin-polarised): 2.1 min on 16 vCPUs (Intel Xeon)."]}}